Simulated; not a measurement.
{"formula": "Cs3Rb2InI6", "space_group": "C2/m", "property": "relaxed structure and formation energy", "method": {"name": "r²SCAN+rVV10", "program": "our DFT code"}, "notes": ["A learned potential took the relaxation's first steps, and DFT finished it. No distortion of lower symmetry was looked for, except any that an order of spins or orbitals brings, so the crystal may be unstable against one.", "The values with spin–orbit coupling rest on a further run, with no atom moved. All the others leave it out. In our tests on six compounds, our DFT code and VASP differed by 0.01 eV per atom on average in the coupling's effect on the formation energy.", "The hull is built from a list of measured and predicted phases of these elements, in the same method. Most of those were relaxed by a learned potential and then loosely by DFT, which in a few left the potential's cell as it was.", "A label such as Cs1 counts that element's sites, in the structure's order.", "The formation energy is relative to bcc Cs, bcc Rb, fcc In and solid I₂.", "Our list of phases has no other structure of this formula, so none was compared.", "The gap of a halide in r²SCAN+rVV10 is typically 25 to 35% too narrow, by our tests."], "values": {"formation_energy_eV_per_atom": -1.519, "energy_above_hull_meV_per_atom": 40, "cohesive_energy_eV_per_atom": 2.8, "band_gap_eV": 3.65, "gap_is_direct": true, "least_direct_gap_eV": 3.65, "density_g_per_cm3": 3.92, "volume_Å3_per_atom": 51.01, "magnetic_order": "none", "formation_energy_with_spin_orbit_eV_per_atom": -1.505, "band_gap_with_spin_orbit_eV": 3.56, "least_direct_gap_with_spin_orbit_eV": 3.56, "dimensions_of_bonding": 3, "is_polar": false, "nearest_neighbours_Å": {"In–I": 3.54, "Rb–I": 3.64, "Cs–I": 3.79}, "neighbours": {"Cs1": "6 I (4 at 3.79 and 2 at 3.87 Å) [CsI₆ octahedron, angles 85 to 95°]", "Cs2": "6 I (2 at 3.79, 2 at 3.80 and 2 at 3.85 Å) [CsI₆ octahedron, angles 84 to 94°]", "Rb": "6 I (2 at 3.64 and 4 at 3.65 Å) [RbI₆ octahedron, angles 85 to 93°]", "In": "6 I (4 at 3.54 and 2 at 3.55 Å) [InI₆ octahedron]", "I1": "1 In at 3.55 Å, 2 Rb at 3.65 Å and 3 Cs (2 at 3.80 and 1 at 3.87 Å)", "I2": "1 In at 3.54 Å, 2 Rb at 3.64 and 3.65 Å and 3 Cs (2 at 3.79 and 1 at 3.85 Å)"}, "lowest_mixture_of_other_formulas": [{"formula": "CsI", "space_group": "Pm-3m", "share_of_atoms": 0.5, "formation_energy_eV_per_atom": -1.802, "structure_is_from": "the Materials Project"}, {"formula": "RbI", "space_group": "Fm-3m", "share_of_atoms": 0.333, "formation_energy_eV_per_atom": -1.71, "structure_is_from": "the Materials Project"}, {"formula": "InI", "space_group": "Cmcm", "share_of_atoms": 0.167, "formation_energy_eV_per_atom": -0.522, "structure_is_from": "the Materials Project"}], "energy_above_that_mixture_meV_per_atom": 40}, "structure": {"cell": {"a": 9.063, "b": 15.702, "c": 9.118, "beta": 109.37}, "sites": [["Cs", "2a", 0, 0, 0], ["Cs", "4g", 0, 0.3311, 0], ["Rb", "4h", 0, 0.1659, 0.5], ["In", "2d", 0, 0.5, 0.5], ["I", "4i", 0.2528, 0, 0.7317], ["I", "8j", 0.2386, 0.3375, 0.729]], "relaxed_in": "r²SCAN+rVV10", "before_relaxation": {"source": "a calculated one from the Alexandria database", "space_group": "C2/m", "cell": {"a": 9.29, "b": 16.097, "c": 9.303, "beta": 109.46}, "sites": [["Cs", "2a", 0, 0, 0], ["Cs", "4g", 0, 0.3319, 0], ["Rb", "4h", 0, 0.1661, 0.5], ["In", "2d", 0, 0.5, 0.5], ["I", "4i", 0.2537, 0, 0.732], ["I", "8j", 0.2391, 0.3378, 0.7311]]}}, "notes_on_the_results": {"notes": ["No moments survive from a start with parallel spins.", "The band gap is direct, at the zone-boundary point k = (0, 0, 0.5). Here k is in the reciprocal axes of the conventional cell."], "on_the_method": {"known_error": "On compounds with a large volume per atom in our tests, it missed measured formation enthalpies by 0.06 eV per atom and volumes by 1.7% on average. Its competing phases and elements may have used any of our builds. Put on one zero, their energies agreed within 0.13 meV per atom in nine of ten, but about one magnetic run in fifty ended in another state."}}, "run_times": {"relaxation_and_ground_state": ["The learned potential PET-MAD, first guess at the structure, which DFT may not use (12 atoms): 13 s on 4 vCPUs (AMD EPYC).", "Our DFT code, r²SCAN+rVV10 single point (12 atoms, 3×3×3 k-mesh, spin-polarised): 15 s on 16 vCPUs (Intel Xeon).", "Our DFT code, r²SCAN+rVV10 single point (12 atoms, 18 k-points): 24 s on 4 vCPUs (Intel Xeon).", "Our DFT code, r²SCAN+rVV10 relaxation, 2 runs (12 atoms): 12 s (3×3×3 k-mesh, 6 steps) and 14 s (4×4×4 k-mesh, 2 steps) on 16 vCPUs.", "Our DFT code, r²SCAN+rVV10 single point with band energies, 3 runs (12 atoms, 3×3×3 k-mesh): from 7 s (bands at 10 k-points) to 25 s (bands at 58 k-points) on 16 vCPUs (Intel Xeon), summing to 41 s.", "Our DFT code, r²SCAN+rVV10+SOC single point with band energies (12 atoms, 18 k-points, bands at 11 k-points): 21 s on 16 vCPUs (Intel Xeon).", "Together these used 30 vCPU-minutes."]}}